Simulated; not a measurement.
{"reaction": "[Cu(H₂O)₆]²⁺ + C₁₀H₈N₂ ⇌ [Cu(C₁₀H₈N₂)(H₂O)₄]²⁺ + 2 H₂O", "what": "Binding of C₁₀H₈N₂, to give Cu(II) with 1 × 2,2′-bipyridine, at a net charge of +2", "ligand": {"name": "2,2′-bipyridine", "as_a_neutral_molecule": "C₁₀H₈N₂", "SMILES_without_its_movable_protons,_and_with_its_donors_numbered": "[n:1]1ccccc1-c1cccc[n:2]1"}, "about": "An equilibrium in water at 25 °C and infinite dilution, of the sort that decides what wet etches, cleans and polishes dissolve and keep in solution. A complex here has one central atom, and is given in its lowest form found, with whatever number of bound waters that has. Ions and ligands are crossed to fill series, so many of these species would really precipitate, polymerise or react further, or form too slowly to be seen, and none of that is considered.", "series": ["Binding of C₁₀H₈N₂, to give M(II) with 1 × 2,2′-bipyridine, at a net charge of +2", "Binding of L, with a charge of 0, to give Cu(II) with 1 × L, at a net charge of +2", "Binding of C₁₀H₈N₂, to give Cu(II) with n × 2,2′-bipyridine, at a net charge of +2"], "method": {"solvent": "There are two models of the water, both inside a continuum. The fuller one gives each solute 12 explicit outer waters, beyond any that are bound to its centre. The other has no outer waters. The continuum has no hydrogen bonds, and hydrates small or highly charged ions too weakly, so without outer waters a reaction that neutralises charge is often too favourable by many powers of ten.", "structures": "The learned potential OrbMol-v2, with a cheap continuum and corrections from DFT, searched the number of bound waters, the donors, the protons' places, the shape and the conformation. The lowest forms were then relaxed in B3LYP-D4 by PySCF, in C-PCM water with SMD's radii, with def2-SVP on H to F, def2-TZVP on heavier atoms (less the main groups' f functions), and diffuse functions on N, chalcogens and halogens. They were ranked by their free energy in ωB97M-V, the main method, less 8 kJ/mol for each bound water, which is our estimate of its gain from outer waters. The lowest was given outer waters, as were any close second and any likely form with one or two more bound waters, which may last only among outer ones. The lowest of those was then taken, by that method and the potential's vibrations, or by DFT's own where those were in doubt. It's used in every method. The model with no outer waters uses the form from which that cluster was begun, which needn't be its own lowest. Except under its clusters, a species is described below as it is with no outer waters.", "outer_waters": "The learned potential searched about 250 arrangements of the outer waters on that form, and B3LYP-D4 relaxed the whole of the likeliest cluster in which the solute keeps its protons and ligands. Its vibrations are from one-sided differences of DFT's forces, less the potential's estimate of their anharmonic error. A solute X has the chemical potential of X(H₂O)₁₂, less that of (H₂O)₁₂ at a twelfth of the liquid's concentration. One minimum so stands for the liquid's many arrangements. Bound waters may come off as it relaxes, which leaves more than 12 outer ones, and those further ones are subtracted at water's own chemical potential. The solute's conformation isn't searched again among the waters, so it may keep an inner hydrogen bond that they would really open. A free ligand, or an ion with only water's ligands, usually has the mean of two or three independent searches. Any CCSD(T) value with outer waters is ωB97M-V's, plus what CCSD(T) changes in the reaction without them, in which each proton is for this counted as H₃O⁺ less H₂O. There is none if a species has another form among the waters.", "free_energies": "All methods share the terms for nuclear motion: a rigid rotor with B3LYP-D4's unscaled harmonic vibrations, from differences of its forces, with Grimme's free-rotor entropy for modes under about 100 cm⁻¹. Small imaginary wavenumbers, which waters' nearly free turns often give, count as real. The terms include the spin's multiplicity and the symmetry number, which for a complex and its clusters is that of its donors on the nearest ideal polyhedron, halved if it's chiral and its ligand isn't. A linear complex has the whole molecule's, if that is larger. Other forms, conformers and orbital degeneracy aren't counted. Solutes are at 1 mol/L, and water is the pure liquid.", "energies": "Final energies are single points by PySCF, in the def2-TZVPD basis with density fitting, in SMD's continuum of water at 25 °C, with SMD18's radii for Br and I and at least 2 Å for each metal. Elements past Kr have def2's scalar-relativistic core potentials, and there is no other relativity, no spin–orbit coupling and no counterpoise correction. The second continuum is C-PCM, with 1.2 times the van der Waals radii (1.32 Å for H, and at least 2.4 Å for metals) and no surface tensions. The values in a vacuum are on the same structures. There most ions with two or more negative charges don't bind their last electrons, which only the basis holds in. Open shells are unrestricted. Several fillings of the centre's open shell were tried where its levels lie close.", "water": "With outer waters, a water molecule's chemical potential is the step from (H₂O)₁₂ to (H₂O)₁₃, by the means of about 16 searches of each. Without them, it's that of one molecule in the continuum, at 55.34 mol/L.", "properties": "Charges, spins and Wiberg's bond orders are of ωB97M-V's orbitals in SMD, in intrinsic atomic orbitals that are built on the free atoms' Hartree–Fock orbitals. The frontier levels are that calculation's too, where the lowest empty one is often a diffuse state, and the dipole is about the centre of mass.", "tests": "Of 464 species that were searched again with twice the starts, 13 came out over 14 kJ/mol lower with outer waters, which is 2.5 powers of ten in a constant, and 13 as much higher. The largest fall was 25 kJ/mol. Of 925 searches of outer waters on ions that had several, 1 ended over 25 kJ/mol above their middle one, or the lower of two. Such a stray is left out, but wouldn't be noticed in a complex with a ligand, which nearly always has only one. In 189 reactions with no outer waters, ωB97M-V/def2-QZVPPD was 2.9 kJ/mol from the main method on average (4.2% of their free energies' mean size). In 189 reactions with no outer waters, ωB97M-V by Psi4 was 0.9 kJ/mol from the main method on average (1.3% of their free energies' mean size).", "runs": "The runs below include those on rival forms, whose warnings needn't apply to the forms that are used."}, "results": [{"model": "with 12 outer waters", "equation": "[Cu(H₂O)₆]²⁺ + C₁₀H₈N₂ ⇌ [Cu(C₁₀H₈N₂)(H₂O)₄]²⁺ + 2 H₂O", "known_error": "Against 553 binding constants that were measured, or follow from measured constants, ωB97M-V's values with 12 outer waters were 2.5 powers of ten off on average (50% of their mean size), with a mean error of +1.8. The other methods' average misses were: PBE0-D3(BJ) 3.3, r²SCAN-D4 2.9, CCSD(T) 2.5 (on 131). Between like-charged cases that differ only in the ion or the ligand, the 2741 changes were off by 67% of their measured mean size, and 92% of the 1754 of a power of ten or more had the right sign. Within one oxidation state, the 2708 changes were off by 67% of their measured mean size, and 92% of the 1736 of a power of ten or more had the right sign. The check of ωB97M-V, whose marks were 2 powers of ten, 50% and 85%, was missed. For the 172 with a ligand that we class, like this one, as binding by two donors, the mean error was +2.3, with a standard deviation of 1.8. For the 78 with this case's charges, the mean error was +2.4, with a standard deviation of 1.8. For the 59 with this ion, the mean error was +2.8, with a standard deviation of 2.0. For the 3 with this ligand, the mean error was +3.6.", "scatter": "Independent searches of one solute's outer waters scatter by about 6 kJ/mol, which here is a standard deviation of about 1.3 in the value.", "log₁₀ K of binding": {"ωB97M-V": 12.8, "PBE0-D3(BJ)": 15.1, "r²SCAN-D4": 14.2}, "agreement": "The 3 methods agree in sign, and span 2.3, or 18% of ωB97M-V's value. They share the structures and the model of the water, whose errors aren't in that spread."}, {"model": "with no outer waters", "equation": "[Cu(H₂O)₆]²⁺ + C₁₀H₈N₂ ⇌ [Cu(C₁₀H₈N₂)(H₂O)₄]²⁺ + 2 H₂O", "known_error": "Against 553 binding constants that were measured, or follow from measured constants, ωB97M-V's values with no outer waters were 9.3 powers of ten off on average (185% of their mean size), with a mean error of +9.3. The other methods' average misses were: PBE0-D3(BJ) 10.0, r²SCAN-D4 10.1, LC-ωPBE-D3(BJ) 10.4, CCSD(T) 9.1 (on 188). Between like-charged cases that differ only in the ion or the ligand, the 2741 changes were off by 121% of their measured mean size, and 93% of the 1754 of a power of ten or more had the right sign. Within one oxidation state, the 2708 changes were off by 120% of their measured mean size, and 93% of the 1736 of a power of ten or more had the right sign. The check of ωB97M-V, whose marks were 2 powers of ten, 50% and 85%, was missed. For the 172 with a ligand that we class, like this one, as binding by two donors, the mean error was +9.8, with a standard deviation of 4.6. For the 78 with this case's charges, the mean error was +4.3, with a standard deviation of 3.5. For the 59 with this ion, the mean error was +9.6, with a standard deviation of 5.4. For the 3 with this ligand, the mean error was +4.7.", "log₁₀ K of binding": {"ωB97M-V": 15.4, "PBE0-D3(BJ)": 17.6, "r²SCAN-D4": 17.8, "LC-ωPBE-D3(BJ)": 19.2}, "agreement": "The 4 methods agree in sign, and span 3.8, or 25% of ωB97M-V's value. They share the structures and the model of the water, whose errors aren't in that spread.", "in_another_continuum": {"ωB97M-V in C-PCM": 18.1}}], "free_energy's_parts_kJ_per_mol": {"ωB97M-V energy in a vacuum": -248.2, "ωB97M-V SMD solvation": 171.8, "B3LYP-D4 nuclear motion, with spin and symmetry": -11.5, "total with no outer waters": -87.9, "ωB97M-V change to the model with outer waters": 14.8, "total with 12 outer waters": -73.1}, "species": [{"species": "[Cu(H₂O)₆]²⁺", "spin": "doublet", "spins_tried": ["doublet"], "ωB97M-V_⟨S²⟩": 0.751, "coordination_number": 6, "shape": "octahedral", "bonds_to_the_centre": [{"donor": "H₂O", "B3LYP-D4_lengths_Å": [2.022, 2.025, 2.027, 2.028, 2.302, 2.309], "ωB97M-V_bond_orders": [0.18, 0.18, 0.18, 0.18, 0.07, 0.07]}], "ωB97M-V_charges_e": {"Cu": 1.49, "H₂O, on average": 0.09}, "ωB97M-V_spin_on_the_centre": 0.81, "most_positive_proton": {"on": "O", "ωB97M-V_charge_e": 0.442, "B3LYP-D4_bond_length_Å": 0.973}, "ωB97M-V_levels_eV": {"highest filled": -11.1, "lowest empty": -1.126}, "ωB97M-V_dipole_D": 3.8, "ωB97M-V_SMD_solvation_energy_kJ_per_mol": -919.8, "B3LYP-D4_zero_point_energy_kJ_per_mol": 385.2, "B3LYP-D4_symmetric_stretch_of_the_bonds_to_the_centre_cm⁻¹": 373, "symmetry_number": 24, "searched": {"relaxations by the learned potential": 264, "constitutions ranked by DFT": 8, "forms that DFT began to relax": 6}, "other_forms": [{"form": "[Cu(H₂O)₅]²⁺", "spin": "doublet", "shape": "square pyramidal", "donors": {"H₂O": 5}, "free_energy_above_it_with_no_outer_waters_kJ_per_mol": {"ωB97M-V": 5.5, "PBE0-D3(BJ)": 2.9, "r²SCAN-D4": 5.8, "LC-ωPBE-D3(BJ)": -0.2}}, {"form": "[Cu(H₂O)₄]²⁺", "spin": "doublet", "shape": "square planar", "donors": {"H₂O": 4}, "free_energy_above_it_with_no_outer_waters_kJ_per_mol": {"ωB97M-V": 33.1, "PBE0-D3(BJ)": 29.0, "r²SCAN-D4": 35.6, "LC-ωPBE-D3(BJ)": 23.6}}], "its_clusters_with_outer_waters": [{"hydrogen_bonds_given_to_the_outer_waters": 12, "hydrogen_bonds_taken_from_them": 5, "ωB97M-V_charge_on_them_e": 0.58, "B3LYP-D4_bonds_to_the_centre_Å": {"H₂O": [2.018, 2.023, 2.03, 2.035, 2.403, 2.435]}, "ωB97M-V_chemical_potential_less_that_with_no_outer_waters_kJ_per_mol": -25.5}, {"hydrogen_bonds_given_to_the_outer_waters": 12, "hydrogen_bonds_taken_from_them": 4, "ωB97M-V_charge_on_them_e": 0.6, "B3LYP-D4_bonds_to_the_centre_Å": {"H₂O": [1.963, 1.994, 2.066, 2.082, 2.33, 2.508]}, "ωB97M-V_chemical_potential_less_that_with_no_outer_waters_kJ_per_mol": -27.8}, {"hydrogen_bonds_given_to_the_outer_waters": 12, "hydrogen_bonds_taken_from_them": 4, "ωB97M-V_charge_on_them_e": 0.62, "B3LYP-D4_bonds_to_the_centre_Å": {"H₂O": [2.004, 2.019, 2.022, 2.033, 2.425, 2.428]}, "ωB97M-V_chemical_potential_less_that_with_no_outer_waters_kJ_per_mol": -25.9}]}, {"species": "C₁₀H₈N₂", "spin": "singlet", "ωB97M-V_most_negative_donor's_charge_e": -0.4, "ωB97M-V_levels_eV": {"highest filled": -8.95, "lowest empty": 0.47}, "ωB97M-V_dipole_D": 5.25, "ωB97M-V_SMD_solvation_energy_kJ_per_mol": -44.4, "B3LYP-D4_zero_point_energy_kJ_per_mol": 414.4, "symmetry_number": 2, "searched": {"relaxations by the learned potential": 176, "constitutions ranked by DFT": 1, "forms that DFT began to relax": 2}, "its_clusters_with_outer_waters": [{"hydrogen_bonds_given_to_the_outer_waters": 0, "hydrogen_bonds_taken_from_them": 2, "ωB97M-V_charge_on_them_e": -0.2, "ωB97M-V_chemical_potential_less_that_with_no_outer_waters_kJ_per_mol": 11.1}, {"hydrogen_bonds_given_to_the_outer_waters": 0, "hydrogen_bonds_taken_from_them": 2, "ωB97M-V_charge_on_them_e": -0.2, "ωB97M-V_chemical_potential_less_that_with_no_outer_waters_kJ_per_mol": 5.3}, {"hydrogen_bonds_given_to_the_outer_waters": 0, "hydrogen_bonds_taken_from_them": 2, "ωB97M-V_charge_on_them_e": -0.19, "ωB97M-V_chemical_potential_less_that_with_no_outer_waters_kJ_per_mol": 10.2}]}, {"species": "[Cu(C₁₀H₈N₂)(H₂O)₄]²⁺", "spin": "doublet", "spins_tried": ["doublet"], "ωB97M-V_⟨S²⟩": 0.752, "coordination_number": 6, "shape": "octahedral", "opposite_each_other": ["H₂O and H₂O", "H₂O and ring N of C₁₀H₈N₂", "H₂O and ring N of C₁₀H₈N₂"], "bonds_to_the_centre": [{"donor": "ring N of C₁₀H₈N₂", "B3LYP-D4_lengths_Å": [2.006, 2.006], "ωB97M-V_bond_orders": [0.25, 0.25]}, {"donor": "H₂O", "B3LYP-D4_lengths_Å": [2.055, 2.057, 2.381, 2.383], "ωB97M-V_bond_orders": [0.15, 0.15, 0.06, 0.06]}], "ωB97M-V_charges_e": {"Cu": 1.4, "C₁₀H₈N₂": 0.32, "H₂O, on average": 0.07}, "ωB97M-V_spin_on_the_centre": 0.74, "most_positive_proton": {"on": "O", "ωB97M-V_charge_e": 0.438, "B3LYP-D4_bond_length_Å": 0.972}, "ωB97M-V_levels_eV": {"highest filled": -9.382, "lowest empty": -0.699}, "ωB97M-V_dipole_D": 5.29, "ωB97M-V_SMD_solvation_energy_kJ_per_mol": -730.8, "B3LYP-D4_zero_point_energy_kJ_per_mol": 676.1, "symmetry_number": 2, "searched": {"relaxations by the learned potential": 220, "constitutions ranked by DFT": 10, "forms that DFT began to relax": 9}, "other_forms": [{"form": "[Cu(C₁₀H₈N₂)(H₂O)₃]²⁺", "spin": "doublet", "shape": "square pyramidal", "donors": {"ring N of C₁₀H₈N₂": 2, "H₂O": 3}, "free_energy_above_it_with_no_outer_waters_kJ_per_mol": {"ωB97M-V": 5.0, "PBE0-D3(BJ)": 2.8, "r²SCAN-D4": 4.2, "LC-ωPBE-D3(BJ)": 0.7}}, {"form": "[Cu(C₁₀H₈N₂)(H₂O)₂]²⁺", "spin": "doublet", "shape": "square planar", "donors": {"ring N of C₁₀H₈N₂": 2, "H₂O": 2}, "free_energy_above_it_with_no_outer_waters_kJ_per_mol": {"ωB97M-V": 20.7, "PBE0-D3(BJ)": 16.2, "r²SCAN-D4": 21.8, "LC-ωPBE-D3(BJ)": 12.5}}], "B3LYP-D4_harmonic_wavenumbers_cm⁻¹": "76i 54i 47i 38 45 56 63 77 83 96 104 111 142 163 170 186 188 196 196 249 268 298 306 329 363 368 373 379 428 430 457 477 484 526 568 614 626 654 664 676 754 766 780 785 843 920 933 1008 1010 1044 1047 1048 1053 1053 1080 1094 1123 1135 1157 1172 1293 1312 1332 1340 1365 1455 1476 1499 1536 1574 1577 1578 1582 1624 1633 1652 1663 3209 3209 3223 3224 3233 3234 3235 3241 3735 3738 3762 3765 3810 3811 3840 3842", "B3LYP-D4_atoms_Å": "Cu 0.000 0.000 0.000; N 1.008 0.180 -1.725; C 1.600 -0.821 -2.385; C 2.278 -0.607 -3.585; C 2.334 0.690 -4.098; C 1.714 1.729 -3.403; C 1.051 1.443 -2.208; C 0.357 2.454 -1.383; C 0.289 3.812 -1.702; C -0.397 4.674 -0.844; C -0.995 4.162 0.307; C -0.888 2.796 0.564; N -0.230 1.976 -0.263; H 1.527 -1.811 -1.937; H 2.750 -1.446 -4.097; H 2.857 0.895 -5.034; H 1.747 2.748 -3.787; H 0.763 4.193 -2.605; H -0.461 5.739 -1.078; H -1.539 4.803 1.003; H -1.337 2.341 1.447; O -2.026 -0.648 -1.074; O -1.104 -0.046 1.733; O 0.364 -2.017 0.170; O 1.892 0.258 1.422; H -1.949 -0.516 -2.032; H -2.764 -0.076 -0.809; H -0.534 -0.130 2.516; H -1.705 -0.809 1.768; H 0.541 -2.285 1.088; H -0.410 -2.537 -0.104; H 2.207 1.175 1.401; H 2.645 -0.265 1.104", "its_clusters_with_outer_waters": [{"hydrogen_bonds_given_to_the_outer_waters": 7, "hydrogen_bonds_taken_from_them": 3, "ωB97M-V_charge_on_them_e": 0.36, "B3LYP-D4_bonds_to_the_centre_Å": {"ring N of C₁₀H₈N₂": [2.014, 2.016], "H₂O": [2.017, 2.03, 2.479, 2.484]}, "ωB97M-V_chemical_potential_less_that_with_no_outer_waters_kJ_per_mol": -20.8}], "the_first_cluster's_B3LYP-D4_atoms_Å": "Cu 0.000 0.000 0.000; N 0.737 0.023 -1.874; C 1.057 -1.059 -2.590; C 1.502 -0.960 -3.908; C 1.612 0.307 -4.482; C 1.276 1.432 -3.727; C 0.835 1.258 -2.414; C 0.445 2.368 -1.519; C 0.521 3.717 -1.871; C 0.156 4.683 -0.932; C -0.271 4.280 0.333; C -0.334 2.915 0.611; N 0.008 1.995 -0.296; H 0.954 -2.021 -2.090; H 1.754 -1.864 -4.464; H 1.957 0.423 -5.511; H 1.355 2.429 -4.158; H 0.866 4.013 -2.860; H 0.211 5.743 -1.189; H -0.557 5.002 1.099; H -0.666 2.546 1.581; O -2.229 -0.268 -1.051; O -0.957 0.132 1.786; O 0.271 -1.985 0.235; O 2.268 0.333 0.956; H -2.259 0.238 -1.897; H -2.765 0.263 -0.420; H -0.290 0.178 2.516; H -1.525 -0.672 1.961; H 0.472 -2.228 1.181; H -0.560 -2.464 -0.003; H 2.637 1.164 0.621; H 2.859 -0.387 0.608; O -3.402 1.331 0.916; H -4.066 0.757 1.366; H -2.568 1.169 1.398; O -5.727 0.283 4.769; H -5.602 1.234 4.912; H -5.179 -0.140 5.449; O -2.521 1.424 -3.202; H -2.788 2.126 -2.557; H -1.713 1.757 -3.620; O 3.741 -1.709 -0.006; H 3.571 -2.483 0.590; H 4.699 -1.572 0.024; O -1.366 -3.482 3.980; H -1.599 -4.414 3.853; H -1.947 -2.978 3.358; O 0.923 -2.610 2.771; H 1.067 -1.724 3.172; H 0.148 -3.000 3.246; O 3.162 -3.760 1.706; H 2.339 -3.428 2.141; H 2.895 -4.569 1.244; O -2.640 -1.922 2.152; H -3.523 -1.487 2.217; H -2.621 -2.368 1.275; O -4.993 -0.484 2.251; H -5.279 -0.211 3.159; H -5.779 -0.861 1.827; O -3.369 3.124 -1.217; H -3.398 2.535 -0.429; H -2.722 3.809 -0.993; O -2.223 -2.836 -0.407; H -2.366 -1.951 -0.833; H -2.583 -3.510 -1.002; O 1.210 0.066 3.395; H 1.769 0.272 2.603; H 1.533 0.611 4.127"}], "run_times": ["a search by a learned potential (OrbMol-v2, with a cheap continuum), with single points by B3LYP-D4 in C-PCM water in PySCF, 3 runs (3 to 20 atoms): 18 to 353 s each on 8 vCPUs (AMD EPYC).", "relaxation of the likeliest forms by B3LYP-D4 in C-PCM water, in PySCF, 2 runs (19 to 20 atoms): 108 to 597 s each on 8 vCPUs (AMD EPYC).", "a search by a learned potential (OrbMol-v2, with a cheap continuum), with single points and forces by B3LYP-D4 in C-PCM water in PySCF (19 atoms): 230 s on 8 vCPUs (AMD EPYC).", "relaxation of the likeliest forms by B3LYP-D4 in C-PCM water, in PySCF (3 atoms): 17 s on 4 vCPUs (AMD EPYC).", "vibrations by B3LYP-D4 in C-PCM water, in PySCF (3 atoms): 5 s on 4 vCPUs (AMD EPYC).", "def2-TZVPD single points in PySCF, in four functionals in SMD water, and in ωB97M-V also in C-PCM and a vacuum, 7 runs (3 to 20 atoms): 11 to 558 s each on 4 vCPUs (AMD EPYC, Intel Xeon).", "vibrations by B3LYP-D4 in C-PCM water, in PySCF, 5 runs (13 to 27 atoms): 98 to 2,242 s each on 16 vCPUs (AMD EPYC, Intel Xeon).", "a search of outer waters by a learned potential (OrbMol-v2, with a cheap continuum), 7 runs (55 to 69 atoms): 794 to 1,571 s each on 32 vCPUs (AMD EPYC, Intel Xeon).", "relaxation with outer waters by B3LYP-D4 in C-PCM water, in PySCF, 6 runs (55 to 56 atoms): 706 to 1,263 s each on 16 vCPUs (AMD EPYC).", "vibrations with outer waters by B3LYP-D4 in C-PCM water, in PySCF, 22 runs (55 to 69 atoms): 1,693 to 5,799 s each on 32 vCPUs (AMD EPYC, Intel Xeon).", "def2-TZVPD single points in PySCF, in three functionals in SMD water, 3 runs (55 atoms): 1,244 to 1,498 s each on 16 vCPUs (AMD EPYC).", "def2-TZVPD single points in PySCF, in three functionals in SMD water, 3 runs (56 atoms): 689 to 783 s each on 32 vCPUs (AMD EPYC, Intel Xeon).", "a search by a learned potential (OrbMol-v2, with a cheap continuum), with single points and forces by B3LYP-D4 in C-PCM water in PySCF (36 atoms): 1,061 s on 16 vCPUs (AMD EPYC).", "relaxation of the likeliest forms by B3LYP-D4 in C-PCM water, in PySCF, 2 runs (30 to 33 atoms): 422 to 1,982 s each on 16 vCPUs (AMD EPYC, Intel Xeon).", "def2-TZVPD single points in PySCF, in four functionals in SMD water, and in ωB97M-V also in C-PCM and a vacuum, 5 runs (27 to 33 atoms): 1,546 to 2,334 s each on 8 vCPUs (AMD EPYC, Intel Xeon).", "vibrations by B3LYP-D4 in C-PCM water, in PySCF, 3 runs (30 to 33 atoms): 1,002 to 1,245 s each on 32 vCPUs (AMD EPYC, Intel Xeon).", "relaxation with outer waters by B3LYP-D4 in C-PCM water, in PySCF (69 atoms): 1,659 s on 32 vCPUs (AMD EPYC).", "def2-TZVPD single points in PySCF, in three functionals in SMD water (69 atoms): 1,894 s on 60 vCPUs (Intel Xeon)."]}